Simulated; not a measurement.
{"film": "amorphous SiOₓ with x = 1.75", "guest": "Cr", "charge": "+1", "method": "Plane-wave PAW DFT in our DFT code, at Γ, in fixed periodic cells with one added atom of the guest. Many starts were proposed by a learned potential, and r²SCAN found every structure here, with a cutoff of 330 eV, coarse grids and a held total spin. Energies are single points at those structures, with a free spin and the program's search for lower electronic states, in r²SCAN, r²SCAN+rVV10 and PBEsol at 570 eV, and in HSE06 and DD-PBE0 at 510 eV. (The cutoffs are smooth, and the program's warnings quote their upper ends, 10% higher.) Another method may prefer another site, spin or path than r²SCAN's. DD-PBE0 is PBE0 with 1/ε∞ of exact exchange, here 0.43. A full shell with a wide gap was tested for a magnetic state only in r²SCAN. There is no spin–orbit coupling, and no thermal or zero-point term. A cell's highest filled and lowest empty Kohn–Sham levels are given where they lie at the guest, shifted for its images, which can put them outside the gap.", "cells": "The film is modelled by 5 periodic cells, with no surface, which were chosen from 12 for a low energy and a wide gap. Each was built from chosen groups, with no dangling bond, by Wooten, Winer and Weaire's bond switching on our own rough springs, at a chosen 2.2 g/cm³, so its chemistry is assumed, and a deposited film has more defects. The learned potential PET-MAD-S 1.6 then relaxed each, with or without a brief anneal, and kept whichever of 30 or more local disturbances lowered it, and r²SCAN+rVV10 relaxed it to zero stress. This record uses 2 of them.", "check_against_measurements": "This film and charge haven't been checked. In the method's main check, which it missed, singly charged ions' barriers in SiO₂ and As₂Se₃ were about a quarter too low. Six looser comparisons were from 56% too low to 31% too high, and four disputed or doubtful measurements were missed by factors of 2 to 9.", "known_errors": "Cells' barriers scatter by a median 21% of their mean. A missed chain leaves a barrier too high, and a missed site too low. Searched twice as hard from another seed, 11 barriers under 2.8 eV moved by a mean of 7% (37% at worst). Higher ones are usually too high: 11 moved by a mean of 12% (39% at worst), mostly downwards. The RPA, at r²SCAN's structures, differed from 113 full shells' barriers by a mean of 4%, and VASP's r²SCAN from 14 barriers by 1%. In cells four times as large, 9 barriers at charge +1 moved by a mean of 1.4%, and 3 other saddles weren't found again. Real films have rarer and deeper traps, and other defects, than a few small cells do.", "film_alone": {"atoms_in_a_cell": {"Si": 40, "O": 70}, "density_g_per_cm3": 2.28, "r²SCAN_permittivity_at_Γ_as_a_median_of_three_cells": {"static": 4.16, "optical": 2.35}, "gap_at_Γ_eV": {"r²SCAN": 4.88, "r²SCAN+rVV10": 4.83, "PBEsol": 4.38, "HSE06": 5.78, "DD-PBE0": 8.06}}, "definitions": "A cell's barrier is the highest top on the lowest chain of hops found that takes the guest from its lowest site to a site at least 10 Å away, and counts from the lowest site. The search, in r²SCAN, pulled the guest from the low sites in many directions, ran elastic bands between some of them, converged the saddles that mattered, and relaxed to both sides of each. The other methods were run only at the first site and r²SCAN's one or two highest tops, so they can miss their own highest. It's that atom's own barrier, with no field and no other defect. The charge is the whole cell's, and the barrier has no correction for its images. The film's strain energy is that of its atoms as they stand, with the guest taken away, over the untouched film. Its lasting change compares the last site with the first, each emptied and relaxed. Two of the film's atoms count as bonded up to 0.33 Å over their covalent radii's sum, unless both are Si, Ge, B or P and they share two or more N, O or C neighbours. A bond is listed as broken or made only if their distance also changes by over 0.5 Å, and a metal's contacts with metals, Si or Ge aren't listed.", "this_charge's_mean_energy_over_the_stablest_at_mid-gap_eV": {"r²SCAN": 0.0, "HSE06": 0.0}, "mean_barrier_eV": {"r²SCAN": 0.83, "r²SCAN+rVV10": 0.84, "PBEsol": 0.92, "HSE06": 0.76, "DD-PBE0": 0.71}, "methods_spread_percent_of_r²SCAN's": 25, "methods_agree_on_the_cells'_order": true, "rates": {"about": "log₁₀ of the rate a second of such a move, from each method's mean barrier, with an assumed prefactor of 10¹³ a second, no field, and the film and the charge unchanged. An error of 0.2 eV is 1.5 powers of ten at 400 °C.", "100 °C": {"r²SCAN": 1.8, "r²SCAN+rVV10": 1.7, "PBEsol": 0.6, "HSE06": 2.7, "DD-PBE0": 3.4, "r²SCAN's_slowest_and_fastest_cells": [1.1, 2.5]}, "400 °C": {"r²SCAN": 6.8, "r²SCAN+rVV10": 6.7, "PBEsol": 6.1, "HSE06": 7.3, "DD-PBE0": 7.7, "r²SCAN's_slowest_and_fastest_cells": [6.4, 7.2]}}, "by_cell": {"cell 1": {"search": "203 pulls and 15 bands met 43 sites and 9 converged saddles, in 4,615 force calls, of which the last 3,597 gained little or nothing.", "barrier_eV": {"r²SCAN": 0.88, "r²SCAN+rVV10": 0.9, "PBEsol": 0.98, "HSE06": 0.83, "DD-PBE0": 0.81}, "r²SCAN": {"lowest_site": {"film's_bonds_changed": "none", "neighbours_Å": "O 2.13, O 2.18, O 2.41, O 2.55", "cell's_moment_μB": 5.0, "guest's_Hirshfeld_moment_μB": 4.47, "highest_filled_level": {"over_the_film's_valence_edge_eV": 1.24, "share_on_the_guest": 0.85}, "film's_strain_energy_eV": 0.45, "atoms_within_3.6_Å_of_the_guest_xyz": "O -1.43 1.39 0.76; O 2.15 -0.31 -0.17; O -0.03 -2.41 0.17; O -0.53 -1.43 -2.05; Si 2.85 0.19 1.26; Si -0.67 2.46 1.82; Si -2.59 1.76 -0.39; O -3.04 0.29 -0.91; Si -0.26 -2.89 -1.39; O 2.47 1.74 1.50; Si -0.12 -3.01 1.69; Si 1.46 2.96 1.03; O -0.93 -2.01 2.67; Si 3.13 -0.30 -1.55; O -1.81 2.57 -1.56; O 2.42 -0.82 2.45; O -0.99 0.82 -3.32; O 1.53 3.20 -0.57"}, "highest_top": {"distance_from_the_lowest_site_Å": 4.3, "film's_bonds_changed_since_then": "none", "neighbours_Å": "O 2.16, O 2.29, O 2.45", "cell's_moment_μB": 5.0, "guest's_Hirshfeld_moment_μB": 4.46, "highest_filled_level": {"over_the_film's_valence_edge_eV": 1.33, "share_on_the_guest": 0.86}, "film's_strain_energy_eV": 0.44, "atoms_within_3.6_Å_of_the_guest_xyz": "O 0.88 0.52 1.91; O 1.55 0.28 -1.66; O -1.98 0.69 -1.27; O -1.64 0.36 2.22; Si 2.46 0.47 1.41; O -1.53 -1.82 -1.67; Si 2.49 1.36 -0.78; Si -2.65 -0.79 -1.09; O -2.87 -1.07 0.47; Si -1.20 1.76 -2.26; Si 0.64 0.56 -3.02; Si -0.28 0.51 3.11; O -0.87 2.94 -1.20; O 1.71 2.80 -0.76; O 2.91 -1.08 1.44; O 0.82 -2.52 2.19; O 0.13 3.34 1.29"}, "hops": [{"top_eV": 0.58, "neighbours_at_the_top_Å": "O 2.14, O 2.23, O 2.44", "next_site_eV": 0.22, "neighbours_there_Å": "O 2.16, O 2.23, O 2.53, O 2.59", "guest_moves_Å": 4.7, "film's_largest_move_Å": 0.3, "lesser_sites_passed": 2}, {"top_eV": 0.88, "neighbours_at_the_top_Å": "O 2.16, O 2.29, O 2.45", "next_site_eV": 0.67, "neighbours_there_Å": "O 2.09, O 2.12, O 2.33", "guest_moves_Å": 3.3, "film's_largest_move_Å": 0.3, "lesser_sites_passed": 1}, {"top_eV": 0.77, "neighbours_at_the_top_Å": "O 2.21, O 2.23, O 2.31, O 2.40, O 2.42", "next_site_eV": 0.5, "neighbours_there_Å": "O 2.11, O 2.23, O 2.44, O 2.48", "guest_moves_Å": 1.7, "film's_largest_move_Å": 0.2}, {"top_eV": 0.85, "neighbours_at_the_top_Å": "O 2.24, O 2.61", "next_site_eV": 0.41, "neighbours_there_Å": "O 2.10, O 2.10, O 2.33", "guest_moves_Å": 3.5, "film's_largest_move_Å": 0.2, "lesser_sites_passed": 1}, {"top_eV": 0.75, "neighbours_at_the_top_Å": "O 2.17, O 2.31, O 2.38", "next_site_eV": 0.54, "neighbours_there_Å": "O 2.17, O 2.19, O 2.45, O 2.56, O 2.60", "guest_moves_Å": 2.5, "film's_largest_move_Å": 0.2}], "film's_bonds_changed_at_the_end": "none", "lasting_change_in_the_film_eV": 0.0}}, "cell 2": {"search": "236 pulls and 14 bands met 50 sites and 18 converged saddles, in 6,118 force calls, of which the last 3,848 gained little or nothing.", "barrier_eV": {"r²SCAN": 0.78, "r²SCAN+rVV10": 0.78, "PBEsol": 0.86, "HSE06": 0.69, "DD-PBE0": 0.6}, "r²SCAN": {"lowest_site": {"film's_bonds_changed": "none", "neighbours_Å": "O 2.14, O 2.14", "cell's_moment_μB": 5.0, "guest's_Hirshfeld_moment_μB": 4.57, "highest_filled_level": {"over_the_film's_valence_edge_eV": 0.25, "share_on_the_guest": 0.82}, "film's_strain_energy_eV": 0.48, "atoms_within_3.6_Å_of_the_guest_xyz": "O -1.25 1.03 -1.39; O 0.94 -0.87 1.71; Si -1.71 2.32 -0.34; Si -0.09 -1.74 2.76; O 3.00 0.66 1.10; O -1.86 0.78 2.58; Si 2.39 -0.25 2.30; O -1.95 -2.73 -0.60; Si -1.79 0.36 -2.88; O 0.56 -3.34 -0.42; O -0.78 -2.83 1.78; O -1.72 -1.26 -2.71; Si -2.88 1.48 1.54"}, "highest_top": {"distance_from_the_lowest_site_Å": 9.3, "film's_bonds_changed_since_then": "none", "neighbours_Å": "O 2.27, O 2.49", "cell's_moment_μB": 5.0, "guest's_Hirshfeld_moment_μB": 4.68, "highest_filled_level": {"over_the_film's_valence_edge_eV": 1.0, "share_on_the_guest": 0.9}, "lowest_empty_level": {"over_the_film's_valence_edge_eV": 2.26, "share_on_the_guest": 0.58}, "film's_strain_energy_eV": 0.4, "atoms_within_3.6_Å_of_the_guest_xyz": "O -0.84 -1.16 1.76; O 0.76 -2.36 0.23; O -2.15 1.94 0.41; O 2.78 -0.93 -0.53; Si -0.18 -2.67 1.52; O 1.80 2.55 0.54; Si -0.82 -0.17 3.09; O -2.41 -1.33 -1.69; Si -1.31 2.48 1.72; Si 2.26 -2.49 -0.46; O -1.49 1.26 2.80; O 0.76 -0.09 3.43"}, "hops": [{"top_eV": 0.39, "neighbours_at_the_top_Å": "O 2.31, O 2.62", "next_site_eV": 0.09, "neighbours_there_Å": "O 2.16, O 2.18", "guest_moves_Å": 2.9, "film's_largest_move_Å": 0.2, "lesser_sites_passed": 1}, {"top_eV": 0.7, "neighbours_at_the_top_Å": "O 2.12, O 2.47, O 2.49, O 2.54, O 2.56, Si 2.70", "next_site_eV": 0.22, "neighbours_there_Å": "O 2.06, O 2.06", "guest_moves_Å": 6.1, "film's_largest_move_Å": 0.2, "lesser_sites_passed": 3}, {"top_eV": 0.78, "neighbours_at_the_top_Å": "O 2.27, O 2.49", "next_site_eV": 0.33, "neighbours_there_Å": "O 2.06, O 2.08", "guest_moves_Å": 4.0, "film's_largest_move_Å": 0.2}], "film's_bonds_changed_at_the_end": "none", "lasting_change_in_the_film_eV": 0.0}}}, "run_times": ["further relaxations at one charge, in r²SCAN at the searches' cutoff, in our DFT code, 2 runs (111 atoms): 136 to 193 s each on one H100.", "a stretch of the search for hops, in r²SCAN at the searches' cutoff, in our DFT code, 2 runs (111 atoms): 912 to 1,262 s each on one H100.", "single points in r²SCAN, with the search for lower states, in our DFT code, 5 runs (110 to 111 atoms): 189 to 783 s each on 8 vCPUs (AMD EPYC 9755).", "single points in r²SCAN, then r²SCAN+rVV10, then PBEsol, with the search for lower states, in our DFT code, 6 runs (111 atoms): 247 to 395 s each on 8 vCPUs (AMD EPYC 9755).", "single points in HSE06, then DD-PBE0, with the search for lower states, in our DFT code, 6 runs (111 atoms): 32 to 44 s each on one H100.", "relaxations of the film with the guest taken out, in r²SCAN at the searches' cutoff, in our DFT code, 2 runs (110 atoms): 161 to 176 s each on 4 vCPUs (AMD EPYC 9755).", "bands that could complete a lower chain, in r²SCAN at the searches' cutoff, in our DFT code (111 atoms): 51 s on one H100."]}